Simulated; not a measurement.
{"formula": "Ba2MgZn5", "space_group": "P1", "property": "plasma frequency and Fermi velocity", "method": {"name": "r²SCAN", "program": "The DFT code and BoltzTraP2 26.3.1", "known_error": "In our tests on 28 metals, its plasma frequencies missed the measured ones by 13% in the median and were mostly too high, most of all in the magnets Fe and FeSn, at 1.7 and 2.6 times the measured."}, "notes": ["BoltzTraP2 interpolated the bands from 4348 irreducible k-points. The sums over the Fermi surface are at 300 K, without spin–orbit coupling. The plasma frequency is Drude's, unscreened. All electrons are taken to have one mean free path λ, which isn't calculated. Correlations that make electrons heavier are left out."], "values": {"plasma_frequency_eV": 3.28, "rms_fermi_velocity_1e5_m_per_s": 4.65, "resistivity_times_mean_free_path_1e-16_ohm_m2": 22.8, "lowest_plasma_frequency_eV": 2.59, "highest_plasma_frequency_eV": 3.73, "resistivity_times_mean_free_path_along_best_axis_1e-16_ohm_m2": 17.6, "resistivity_times_mean_free_path_along_worst_axis_1e-16_ohm_m2": 34.6}, "structure": {"cell": {"a": 5.846, "b": 6.516, "c": 6.6, "alpha": 102.62, "beta": 108.81, "gamma": 113.27}, "sites": [["Ba", "1a", 0, 0, 0], ["Ba", "1a", 0.2017, 0.5298, 0.7452], ["Mg", "1a", 0.4506, 0.1243, 0.6425], ["Zn", "1a", 0.3246, 0.6867, 0.31], ["Zn", "1a", 0.5798, 0.462, 0.4359], ["Zn", "1a", 0.6257, 0.0838, 0.2781], ["Zn", "1a", 0.787, 0.4376, 0.13], ["Zn", "1a", 0.8587, 0.852, 0.4169]], "relaxed_in": "r²SCAN", "starting_structure": "a calculated one from the Alexandria database"}, "ground_state": {"method": "r²SCAN", "program": "dft", "energy_above_hull_meV_per_atom": 54, "magnetic_order": "none"}, "notes_on_the_results": {"notes": ["The plasma frequency is 3.73 eV at 5° from [110], 3.42 at 7° from [1−10] and 2.59 at 8° from the normal to the ab plane, with a root mean square of 3.28. On their own k-mesh, these sums have 0.48 states per eV and atom at the Fermi level.", "The resistivity times λ is 17.6 × 10⁻¹⁶ Ω m² at 3° from [110], 21.8 at 12° from [1−10] and 34.6 at 9° from the normal to the ab plane, with a harmonic mean of 22.8."]}, "run_times": {"this_property": ["r²SCAN single point with band energies, 8 runs (8 atoms, 252 k-points): from 17 s (bands at 197 k-points) to 66 s (bands at 2,174 k-points) on 16 vCPUs (AMD EPYC), summing to 4.9 min.", "BoltzTraP2, band interpolation and Boltzmann transport, 3 runs (8 atoms, 5 bands): from 4 s (197 irreducible k-points) to 10 s (1,458 irreducible k-points) on 4 vCPUs (Intel Xeon), summing to 21 s.", "BoltzTraP2, band interpolation and Boltzmann transport (8 atoms, 5 bands, 4,348 irreducible k-points): 49 s on 32 vCPUs (AMD EPYC).", "Together these used 1.8 vCPU-hours."]}}